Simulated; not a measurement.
{"formula": "CaZnSi2N4", "space_group": "I-4", "property": "infrared spectrum", "method": {"name": "r²SCAN, from the harmonic vibrations at Γ and the Born charges", "program": "dft", "known_error": "In our tests of r²SCAN on 200 measured infrared and Raman lines of 41 crystals, half of the frequencies were within 1.6% and nine in ten within 7%, soft ones worst, but no intensity was compared with a measurement."}, "notes": ["By symmetry, the optical modes are 3A, seen in Raman spectra alone; and 6B + 6E, seen in both Raman and infrared spectra.", "Only a few kinds of bond are examined in naming a mode's motion, so it may also stretch others.", "The lines are at their harmonic, transverse frequencies. Stability away from Γ wasn't calculated. Intensities are areas, averaged over directions and for a mole of the formula as it's written. A relative one has the largest as 100, and is null where symmetry forbids the line. Brackets give the direction of the field that is absorbed. Only the main shares of the kinetic energy are given.", "The remaining notes are on the crystal's structure and ground state.", "The gap in r²SCAN is typically 20 to 30% too narrow, by our tests."], "structure": {"cell": {"a": 4.848, "c": 7.637}, "sites": [["Ca", "2a", 0, 0, 0], ["Zn", "2c", 0, 0.5, 0.25], ["Si", "2b", 0, 0, 0.5], ["Si", "2d", 0, 0.5, 0.75], ["N", "8g", 0.168, 0.2344, 0.6351]], "relaxed_in": "r²SCAN", "starting_structure": "a calculated one from the Open Quantum Materials Database"}, "values": {"infrared_active_lines": 12, "strongest_line_cm-1": 704, "its_intensity_km_per_mol": 2950, "total_intensity_km_per_mol": 9131, "highest_polar_longitudinal_frequency_cm-1": 999, "lines": [{"frequency_cm-1": 173, "symmetry": "B (∥ c)", "relative_intensity": 4, "raman_active": true, "kinetic_energy": "Zn 67%, Si 17%, N 16%"}, {"frequency_cm-1": 187, "symmetry": "E (⊥ c)", "relative_intensity": 9, "raman_active": true, "kinetic_energy": "Zn 69%"}, {"frequency_cm-1": 220, "symmetry": "B (∥ c)", "relative_intensity": 8, "raman_active": true, "kinetic_energy": "Ca 79%"}, {"frequency_cm-1": 276, "symmetry": "E (⊥ c)", "relative_intensity": 11, "raman_active": true, "kinetic_energy": "Ca 45%, N 44%"}, {"frequency_cm-1": 410, "symmetry": "E (⊥ c)", "relative_intensity": 5, "raman_active": true, "kinetic_energy": "N 62%, Ca 26%"}, {"frequency_cm-1": 481, "symmetry": "A", "relative_intensity": null, "raman_active": true, "kinetic_energy": "N 100%"}, {"frequency_cm-1": 512, "symmetry": "E (⊥ c)", "relative_intensity": 19, "raman_active": true, "kinetic_energy": "Si 70%, N 28%"}, {"frequency_cm-1": 515, "symmetry": "B (∥ c)", "relative_intensity": 22, "raman_active": true, "kinetic_energy": "N 64%, Si 36%"}, {"frequency_cm-1": 572, "symmetry": "B (∥ c)", "relative_intensity": 11, "raman_active": true, "kinetic_energy": "Si 69%, N 29%"}, {"frequency_cm-1": 591, "symmetry": "A", "relative_intensity": null, "raman_active": true, "kinetic_energy": "N 100%"}, {"frequency_cm-1": 667, "symmetry": "B (∥ c)", "relative_intensity": 5, "raman_active": true, "kinetic_energy": "N 75%, Si 24%", "motion": "stretches Si–N"}, {"frequency_cm-1": 704, "symmetry": "E (⊥ c)", "relative_intensity": 100, "raman_active": true, "kinetic_energy": "Si 52%, N 47%", "motion": "stretches Si–N"}, {"frequency_cm-1": 886, "symmetry": "B (∥ c)", "relative_intensity": 43, "raman_active": true, "kinetic_energy": "N 80%, Si 19%", "motion": "stretches Si–N"}, {"frequency_cm-1": 888, "symmetry": "E (⊥ c)", "relative_intensity": 74, "raman_active": true, "kinetic_energy": "N 81%, Si 19%", "motion": "stretches Si–N"}, {"frequency_cm-1": 911, "symmetry": "A", "relative_intensity": null, "raman_active": true, "kinetic_energy": "N 100%", "motion": "stretches Si–N"}]}, "ground_state": {"method": "r²SCAN", "program": "dft", "energy_above_hull_meV_per_atom": 89, "magnetic_order": "none"}, "notes_on_the_results": {"notes": ["The Born charges, as means over directions and each element's atoms, are 2.33 for Ca, 2.17 for Zn, 3.18 for Si and −2.71 for N. A line's dipole needn't follow from the mean Born charges, since their principal values run from 2.46 to 3.54 for Si and from −3.41 to −2.13 for N."]}, "run_times": {"this_property": ["r²SCAN DFPT Γ-point phonons, permittivity and Born charges with their ground state (8 atoms, 5×5×5 k-mesh, further k-points of its own for the field's response): 12 s on 16 vCPUs (Intel Xeon)."]}}